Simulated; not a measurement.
{"formula": "HfO1.958Se0.042", "space_group": "P2_1/c", "property": "random alloy", "of": {"alloy": "Hf(O1-xSex)2", "x": 0.021}, "method": {"name": "r²SCAN on a special quasirandom cell of 72 atoms, at 0 K and without the entropy of mixing; the gap is HSE06's without spin–orbit coupling, self-consistent on one k-point, plus what a dense mesh adds in the end members, and with degenerate band edges averaged", "program": "The DFT code, and icet 4.0 for the arrangement", "known_error": "In our tests on crystals other than halides to which it gave 4 to 6 eV, HSE06 missed 14 measured band gaps by 0.4 eV on average, nearly always too narrow, and 28 edges of absorption by as much, either way."}, "notes": ["In our tests two codes' mixing energies differed by up to 1.3 meV per atom, which here would be 0.10 eV in the interaction parameter.", "The cell holds a single Se atom, so it shows an isolated impurity and no clusters.", "Se could take 2 kinds of site, and which it prefers wasn't sought.", "The formation energy is relative to hcp Hf, O₂ molecules and trigonal Se."], "structure": {"cell": {"a": 5.134, "b": 5.236, "c": 5.263, "beta": 99.24}, "sites": [["Hf", "4e", 0.2222, 0.0401, 0.2911], [{"O": 0.979, "Se": 0.021}, "4e", 0.0508, 0.7408, 0.5195], [{"O": 0.979, "Se": 0.021}, "4e", 0.4221, 0.1498, 0.6711]], "relaxed_in": "r²SCAN", "starting_structure": "one between the relaxed HfO2 and HfSe2, both begun in the structure of HfO2, which is a measured one from the Crystallography Open Database"}, "values": {"band_gap_eV": 4.31, "band_gap_with_spin_orbit_eV": 4.29, "gap_type": null, "bowing_at_this_x_eV": null, "end_members_gaps_in_this_structure_eV": {"HfO2": 5.69, "HfSe2": 1.23}, "mixing_energy_meV_per_atom": 40.9, "interaction_parameter_eV_per_shared_site": 3.004, "formation_energy_eV_per_atom": -3.711, "density_g_per_cm3": 10.14, "volume_Å3_per_atom": 11.64, "volume_above_vegards_law_percent": -0.8}, "ground_state": {"method": "r²SCAN", "program": "dft", "energy_above_hull_meV_per_atom": 44}, "notes_on_the_results": {"notes": ["The valence top has only 19% of its weight at Γ. So the gap is neither direct nor indirect, and may be that of an impurity level within HfO2's gap.", "The gap with spin–orbit coupling is HSE06's, less the 0.02 eV that the coupling takes from r²SCAN's gap in this cell.", "The bowing has no value, since a band edge is unlike the end members'. Taken as they stand, the gaps would give 63.00 eV.", "Among measured and predicted phases the hull is of HfO2 (P2_1/c) and HfSe2 (P-3m1), and lies 3 meV per atom below the end members in this structure, from which the mixing energy is taken.", "The structure is the supercell's average, in HfO2's symmetry, and the atoms lie up to 0.67 Å from its sites. A learned potential took the relaxation's first steps, and DFT finished it."]}, "run_times": {"this_property": ["r²SCAN single point, 3 runs (12 atoms): from 9 s (48 k-points) to 20 s (280 k-points) on 4 vCPUs (Intel Xeon), summing to 43 s.", "r²SCAN relaxation (12 atoms, 72 k-points, 6 steps): 15 s on 4 vCPUs (Intel Xeon).", "r²SCAN single point with band energies (12 atoms, 72 k-points, bands at 147 k-points): 8 s on 16 vCPUs (Intel Xeon).", "r²SCAN single point with band energies, 3 runs (12 atoms, 72 k-points): from 9 s (bands at 10 k-points) to 12 s (bands at 11 k-points) on 4 vCPUs (Intel Xeon), summing to 32 s.", "r²SCAN+SOC single point with band energies (12 atoms, 48 k-points, bands at 15 k-points): 9 s on 16 vCPUs (Intel Xeon).", "The learned potential PET-MAD, first guess at the structure, which DFT may not use (12 atoms): 12 s on 4 vCPUs (Intel Xeon).", "r²SCAN single point, 5 runs (12 atoms): from 9 s (48 k-points) to 60 s (144 k-points) on 4 vCPUs (Intel Xeon), summing to 3.0 min.", "r²SCAN single point (12 atoms, 192 k-points): 21 s on 16 vCPUs (Intel Xeon).", "r²SCAN relaxation, 3 runs: from 18 s (12 atoms, 72 k-points, 8 steps) to 94 s (72 atoms, 2×2×2 k-mesh, 6 steps) on 16 vCPUs (Intel Xeon), summing to 2.2 min.", "r²SCAN relaxation (12 atoms, 36 k-points, 2 steps): 20 s on 4 vCPUs (Intel Xeon).", "r²SCAN single point with band energies, 2 runs: 29 s (72 atoms, 1 k-point, bands at 6 k-points) and 33 s (12 atoms, 90 k-points, bands at 162 k-points) on 16 vCPUs (Intel Xeon).", "r²SCAN single point with band energies, 3 runs (12 atoms): from 6 s (6 k-points, bands at 6 k-points) to 47 s (90 k-points, bands at 32 k-points) on 4 vCPUs (Intel Xeon), summing to 64 s.", "The learned potential PET-MAD, relaxations of the shaken end members, with the choice of their supercell (72 atoms): 31 s on 4 vCPUs (Intel Xeon).", "HSE06 single point with band energies, 4 runs (12 atoms, bands at 6 k-points): from 22 s to 70 s (both of those: 6 k-points) on 16 vCPUs (Intel Xeon), summing to 3.0 min.", "icet and the learned potential PET-MAD, search for a special quasirandom structure, and its relaxation to start DFT from (72 atoms): 59 s on 4 vCPUs (Intel Xeon).", "r²SCAN+SOC single point with band energies, 2 runs (12 atoms, 6 k-points, bands at 6 k-points): 20 to 45 s each on 4 vCPUs (Intel Xeon).", "r²SCAN+SOC single point with band energies (72 atoms, 1 k-point, bands at 2 k-points): 26 s on 16 vCPUs (AMD EPYC).", "HSE06 single point with unfolded bands (72 atoms, 1 k-point, bands at 6 k-points): 21 min on 16 vCPUs (Intel Xeon).", "Together these used 8.2 vCPU-hours.", "Of these, the runs added for a random alloy's supercell (methods run: r²SCAN, a learned potential, HSE06, r²SCAN+SOC) used 8.2 vCPU-hours.", "A calculation may also rest on runs that weren't added for it.", "Its runs, timed or not, include those on its pure end members."]}}